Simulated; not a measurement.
{"material": "amorphous Hf₆₆Zr₃₄ oxide", "nominal_atomic_percent": {"Hf": 22.0, "O": 66.67, "Zr": 11.33}, "how_its_cells_were_made": "The learned potential PET-MAD-S 1.6 cooled 6 melts of about 100 atoms (starting temperature 4300 to 4500 K) at 95 to 290 K/ps, with its pressure corrected to DFT's, to 45% of their starting temperature, and then to 300 K in a few ps. VASP, in r²SCAN+rVV10 without spin, then relaxed each glass's atoms and volume at 0 K. Springs kept the hot anions from pairing. So fast a quench leaves more disorder than a real glass has, and the composition may really crystallise or unmix.", "cell": "Number 3 of 6. One cell's values scatter about the glass's.", "atoms_in_the_cell": {"Hf": 22, "O": 66, "Zr": 11}, "structure": {"method": "A learned potential's quench, last relaxed in r²SCAN+rVV10 by our DFT code.", "cubic_cell_side_angstrom": 10.616, "positions_angstrom": {"Hf": [[7.72, 0.68, 0.43], [0.42, 3.08, 0.44], [6.27, 3.98, 0.17], [5.07, 9.58, 2.81], [8.38, 7.49, 6.5], [8.59, 9.39, 2.99], [1.28, 9.7, 7.01], [3.2, 4.4, 1.07], [1.3, 6.43, 7.4], [8.12, 0.4, 6.24], [6.07, 6.71, 2.04], [4.9, 10.18, 6.01], [2.35, 0.47, 4.2], [3.8, 3.33, 4.99], [6.49, 8.98, 8.73], [9.72, 1.68, 3.82], [0.91, 4.36, 3.98], [4.49, 1.02, 0.07], [10.03, 1.22, 8.71], [8.9, 3.99, 6.79], [4.82, 6.1, 8.01], [1.54, 10.48, 1.14]], "O": [[2.26, 3.94, 10.05], [1.06, 5.89, 5.31], [3.04, 6.74, 8.65], [4.56, 2.89, 0.98], [0.25, 3.02, 8.99], [7.49, 5.74, 0.73], [10.22, 5.83, 3.14], [1.98, 1.76, 0.68], [1.08, 9.62, 4.96], [4.05, 2.89, 6.86], [5.46, 7.39, 9.52], [7.69, 4.26, 9.14], [7.9, 2.08, 4.8], [7.31, 9.24, 6.74], [6.16, 0.96, 6.9], [10.12, 3.35, 5.23], [1.41, 4.37, 1.93], [4.03, 1.82, 8.98], [8.31, 0.87, 2.51], [4.35, 5.44, 6.02], [2.41, 7.78, 6.28], [9.27, 10.52, 4.67], [5.95, 10.2, 10.17], [10.32, 8.46, 2.63], [9.91, 5.47, 7.9], [9.33, 1.89, 0.05], [2.59, 6.32, 0.67], [5.82, 0.64, 1.81], [4.36, 1.41, 4.3], [8.32, 10.44, 9.18], [8.4, 5.59, 5.68], [6.8, 3.88, 6.63], [4.55, 8.1, 1.49], [6.4, 10.46, 4.35], [7.24, 3.22, 1.84], [1.32, 1.04, 7.83], [4.18, 8.93, 4.51], [3.0, 0.1, 6.17], [5.08, 4.43, 9.03], [9.91, 10.3, 7.23], [4.82, 9.13, 7.65], [6.84, 8.53, 2.49], [6.43, 6.74, 6.85], [6.41, 2.06, 9.95], [10.03, 3.17, 2.52], [8.69, 8.01, 4.59], [9.94, 7.19, 0.13], [3.23, 10.06, 10.47], [1.96, 4.52, 7.29], [3.17, 10.43, 2.48], [2.97, 4.81, 3.85], [8.31, 7.7, 8.72], [1.92, 7.31, 3.28], [1.91, 2.48, 4.49], [5.61, 3.66, 4.17], [5.16, 6.6, 3.84], [5.0, 5.34, 1.08], [8.69, 9.55, 0.87], [0.67, 0.63, 2.89], [10.39, 7.74, 6.53], [1.5, 8.5, 0.67], [0.3, 10.57, 10.11], [7.36, 5.66, 3.31], [9.92, 4.81, 0.47], [0.97, 8.36, 8.58], [8.65, 2.04, 7.42]], "Zr": [[6.37, 5.37, 5.14], [6.4, 1.86, 3.46], [8.84, 5.79, 9.62], [3.36, 7.99, 10.36], [8.69, 4.72, 2.18], [5.8, 2.65, 7.96], [9.84, 8.92, 9.76], [0.8, 6.79, 1.55], [3.3, 6.83, 4.68], [0.22, 7.74, 4.5], [2.32, 2.85, 8.29]]}}, "density": {"method": "The volume that VASP's r²SCAN+rVV10 gave after the learned potential's quench.", "known_error": "It was 4% from the measured density (root mean square) in 45 oxide glasses and dense films.", "g_per_cm3": 8.31}, "thermal_conductivity": {"method": "Calculated by the harmonic theory of Allen and Feldman, in r²SCAN+rVV10 without spin, by our plane-wave PAW DFT code. That relaxed the cell's atoms again at its volume, to 0.003 eV/Å, and found its force constants by perturbation theory, at 500 eV and Γ. They were interpolated to 4×4×4 wavevectors, with the long-ranged forces of the Born charges. A mode's diffusivity sums its couplings to the others by the heat flux, and we gave that sum's delta function a Gaussian's standard deviation of 1.1 meV, which is four spacings of the lower half of the modes. The modes have Bose–Einstein statistics, and the structure is frozen at every temperature. Anharmonicity, the long free paths of sound waves, any electrons' heat and a film's interfaces are left out.", "known_error": "It usually reads low, and it failed its check on films. For about 55 bulk oxide glasses at room temperature, it gave a median 0.8 of the measured value, and 0.65 to 1.1 for eight in ten. About a quarter of those were measured as diffusivities, which we multiplied by our own heat capacities. For 19 oxide and nitride films the median was 0.8 too, but that range was 0.5 to 1.6, and it predicted the changes between one laboratory's films no better than assuming none. In–Zn and In–Ga–Zn oxides read 0.45 to 0.75, and no oxide of Hf or Zr could be checked. Other temperatures are nearly unchecked, and the cold values can be much lower still, as Si₃N₄'s was at 100 K.", "cautions": ["Some of these results are doubtful; see the notes after them."], "at_300_k_w_per_m_k": 0.933, "along_x_y_and_z_at_300_k_w_per_m_k": [0.96, 0.948, 0.892], "by_temperature_w_per_m_k": {"100 K": 0.457, "150 K": 0.636, "200 K": 0.769, "250 K": 0.865, "300 K": 0.933, "400 K": 1.02, "500 K": 1.06, "600 K": 1.09}, "notes_on_the_results": {"cautions": ["In this cell, some interpolated modes away from Γ are imaginary, and are left out."]}}, "dielectric_response": {"method": "Perturbation theory in r²SCAN+rVV10 by our DFT code, on a shifted 2×2×2 mesh, with the ions' part from the harmonic modes at Γ. One soft mode can dominate that part in a cell.", "known_error": "These weren't themselves checked against measurements. In 356 oxide cells both constants were a median 2% above those of a method in VASP, whose static constant erred by about 25% against measured oxides. That one was 1.6 to 1.8 times too high for five of nine films with much La or Zr, and only 0.4 to 0.6 of the four highest measured constants, those of Nb₂O₅, SrTa₂O₆, LaLuO₃ and a bismuth borate.", "electronic_dielectric_constant": 4.61, "static_dielectric_constant": 21.8, "mean_born_charges_e": {"Hf": 5.05, "O": -2.55, "Zr": 5.2}}, "notes_on_the_results": {"remarks": ["1 of the 6 melts showed Bragg peaks at first, and ended amorphous only when cooled again, faster."]}, "run_times": ["r²SCAN+rVV10 relaxation, perturbation theory with a field and Allen–Feldman sums in our DFT code (99 atoms): 775 s on 16 vCPUs (AMD EPYC)."]}